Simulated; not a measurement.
{"formula": "SrPuH2Cl8", "space_group": "C2/m", "property": "orbital make-up of the electronic states", "method": {"name": "r²SCAN+rVV10, with Löwdin's projections of the states", "program": "our DFT code", "known_error": "In our tests on 61 crystals, our DFT code and VASP agreed within 0.05 eV on a centre and 1 point on a share nine times in ten, but another choice of orbitals often changes a share by 10 to 60% of itself, and typically moves a centre by 0.1 eV, or by 0.3 for an early metal's d and 0.7 for a metal's p."}, "notes": ["Our DFT code projects the states on free atoms' orbitals, made orthogonal by Löwdin's method, and our own script averages over energy, so counts and shares are approximate.", "A shell's centre is the mean energy of the middle 80% of its filled states, over all its element's atoms, and its marks are the means around their 10% and 90% points. Its count includes its share of the bonds, so a formally empty shell has one too.", "Energies are from the valence-band top, and states are counted down to −12 eV, or −17 for Pu 6d and Cl 3p. A shell may have gaps between its marks, so its centre is a mean and needn't be a level. Weight in a distant band can pull a mark far out, and the centre too.", "In reality the 5f states of Pu are much changed by spin–orbit coupling and by correlation, which are left out, so their figures are only a rough guide.", "The shares of the highest filled and the lowest empty state are means over any states that are degenerate with them. Those within 0.3 eV can differ, since a flatter band nearby can outweigh that state.", "The rest of the states lies in shells that aren't named, such as most elements' outer s, or in no orbital, as between the atoms. Most metals' empty p shells aren't projected on, so their neighbours' counts and shares take in part of that weight.", "The empty d shell of Sr is projected on for the shares, and not for the counts.", "The d shells of Sr and Pu are wide enough to take in part of the neighbours' states, so their weight in the filled states can be too high.", "The remaining notes are on the crystal's structure and ground state.", "A partly filled 5f shell has several states in r²SCAN, and a calculation can end in one that is up to 0.1 eV per atom above the lowest, with another gap and another ranking of the magnetic orders.", "r²SCAN puts the filled 5f levels of plutonium too high and the empty ones too low, so the real gap may be much wider than r²SCAN's, as it was by 1.5 to 2 eV in our tests of three dioxides.", "r²SCAN+rVV10 can choose the wrong magnetic order, or give one to a crystal that really has none."], "caution": "The crystal's structure or ground state is in some doubt; see the notes after the results.", "structure": {"cell": {"a": 10.466, "b": 7.406, "c": 8.364, "beta": 93.69}, "sites": [["Sr", "2a", 0, 0, 0], ["Pu", "2c", 0, 0, 0.5], ["H", "4i", 0.2706, 0, 0.793], ["Cl", "4i", 0.2448, 0, 0.5477], ["Cl", "4i", 0.2835, 0, 0.9531], ["Cl", "8j", 0.0007, 0.2393, 0.7317]], "relaxed_in": "r²SCAN+rVV10", "starting_structure": "a calculated one from the Alexandria database"}, "values": {"filled_shells": {"Pu 6d": {"electrons_per_atom": 2.2, "centre_eV": null, "lower_mark_eV": null, "upper_mark_eV": -1.9}, "Pu 5f": {"electrons_per_atom": 4.9, "centre_eV": -1.09, "lower_mark_eV": -2.1, "upper_mark_eV": -0.1}, "H 1s": {"electrons_per_atom": 0.4, "centre_eV": -5.66, "lower_mark_eV": -5.7, "upper_mark_eV": -5.5}, "Cl 3p": {"electrons_per_atom": 5.4, "centre_eV": -1.93, "lower_mark_eV": -3.7, "upper_mark_eV": -0.8}}, "shares_within_0.3_eV_of_the_valence_band_top_percent": {"Pu 5f": 55, "Cl 3p": 43, "the rest": 2}, "shares_within_0.3_eV_of_the_conduction_band_bottom_percent": {"Pu 5f": 92, "Cl 3p": 7, "the rest": 1}, "shares_of_the_highest_filled_state_percent": {"Pu 5f": 59, "Cl 3p": 39, "the rest": 2}, "shares_of_the_lowest_empty_state_percent": {"Pu 5f": 93, "Cl 3p": 5, "Sr 4d": 1, "the rest": 1}, "other_spins_edge_below_the_valence_band_top_eV": 0.52, "other_spins_edge_above_the_conduction_band_bottom_eV": 1.0, "top_and_bottom_have_opposite_spins": false}, "ground_state": {"method": "r²SCAN+rVV10", "program": "our DFT code", "energy_above_hull_meV_per_atom": 55, "magnetic_order": "ferromagnetic", "kind_of_order_is_decided_in_this_method": false}, "notes_on_the_results": {"notes": ["Part of Pu 6d lies far down, among the s bands, which pull its lower mark down to −14.1 eV, and can pull its centre too, which comes out at −5.18 eV, so neither is given as a value.", "The remaining notes are on the crystal's structure and ground state.", "The crystal's relaxation moved far from the starting structure.", "The crystal's relaxation began in space group P-1 with 12 atoms in the primitive cell, and ended within 0.03 Å of the higher symmetry of space group C2/m.", "The ground state's moments on plutonium are the spins alone, without the orbital moments that spin–orbit coupling brings. The real moments on plutonium, and their order, may be quite different, or they may vanish.", "The magnetic order is undecided, since the lowest states are too close to rank with confidence.", "The gap depends on the order: in r²SCAN+rVV10 and on the same k-points, another state, with opposed spins and no net moment, has a gap that is 0.05 eV wider."]}, "run_times": {"this_property": ["Our DFT code, r²SCAN+rVV10 single point with density of states, 2 runs (12 atoms, 48 k-points, 567-point k-mesh for the density of states, spin-polarised): 1.8 to 2.2 min each on 16 vCPUs (Intel Xeon).", "Of these, the runs added for the analysis of the shells (methods run: r²SCAN+rVV10) used 36 vCPU-minutes.", "Of these, the runs added for the analysis of the band edges (methods run: r²SCAN+rVV10) used 29 vCPU-minutes.", "A calculation may also rest on runs that weren't added for it."]}}